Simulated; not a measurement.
{"formula": "La2CuZn3Al4", "space_group": "P-4m2", "property": "Bader charges", "method": {"name": "r²SCAN, with Bader's analysis of the density", "program": "our DFT code", "known_error": "In our tests on over 100 crystals, our DFT code's and VASP's mean charges of an element differed by 0.01 e in the median, and by about 0.3 e at most, in perchlorates, where our DFT code's match a calculation with all the electrons."}, "notes": ["Sites are numbered by element in the order of the structure's list, and are given only where an element's atoms differ by 0.05 e or more.", "A Bader charge is not an oxidation state: in a salt it's usually smaller, and in an alloy it also counts how the atoms share the space.", "Our own script averages the atoms' charges, and gives any maximum of the density on a bond between two like atoms of a non-metal or metalloid to those atoms.", "Electrons between the atoms, as in an electride, count as an atom's unless the density has a maximum there."], "values": {"mean_charges_e": {"La": 1.43, "Cu": -1.31, "Zn": -1.42, "Al": 0.68}, "charges_of_unlike_sites_e": {"Zn1": -1.19, "Zn2": -1.54, "Al1": 0.57, "Al2": 0.56, "Al3": 0.8}, "mean_basin_volumes_Å3": {"La": 22.9, "Cu": 21.4, "Zn": 23.5, "Al": 14.6}}, "structure": {"cell": {"a": 4.3, "c": 10.608}, "sites": [["La", "2g", 0, 0.5, 0.243], ["Cu", "1a", 0, 0, 0], ["Zn", "1b", 0.5, 0.5, 0], ["Zn", "2g", 0, 0.5, 0.639], ["Al", "1c", 0.5, 0.5, 0.5], ["Al", "1d", 0, 0, 0.5], ["Al", "2g", 0, 0.5, 0.8787]], "relaxed_in": "r²SCAN", "starting_structure": "a calculated one from the Alexandria database"}, "ground_state": {"method": "r²SCAN", "program": "our DFT code", "energy_above_hull_meV_per_atom": 30, "magnetic_order": "none"}, "run_times": {"this_property": ["Our DFT code, r²SCAN single point with Bader charges (10 atoms, 432 k-points): 41 s on 4 vCPUs (AMD EPYC)."]}}